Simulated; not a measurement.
{"formula": "C9H18N4O6", "space_group": "P1", "property": "band gap under pressure", "method": {"name": "r²SCAN+rVV10, from cells of slightly less and more volume with the shape and atoms relaxed, at 0 K", "program": "dft", "known_error": "In our tests of r²SCAN on nine mostly stiff crystals without moments, the gap's dE/d ln V was on average 1.0 eV from the measured one and its dE/dP 7 meV per GPa, though a soft crystal's error per GPa can be many times that."}, "notes": ["Its molecules, chains or layers are only weakly bound to one another, so the modulus, and any slope per GPa, is rough.", "The remaining notes are on the crystal's structure and ground state.", "In a crystal of molecules, the gap in r²SCAN+rVV10 was typically 35 to 45% narrower than by G₀W₀ in our tests."], "caution": "Some of these results are doubtful; see the notes after them.", "values": {"gap_slope_with_pressure_meV_per_GPa": -20.4, "gap_slope_with_log_volume_eV": 0.36, "least_direct_gap_slope_with_log_volume_eV": -0.02, "hydrostatic_bulk_modulus_GPa": 17.8}, "structure": {"cell": {"a": 5.317, "b": 6.51, "c": 10.011, "alpha": 70.14, "beta": 76.62, "gamma": 72.2}, "sites": [["C", "1a", 0, 0, 0], ["C", "1a", 0.0124, 0.497, 0.4966], ["C", "1a", 0.0837, 0.8409, 0.906], ["C", "1a", 0.1708, 0.2041, 0.1261], ["C", "1a", 0.2392, 0.0317, 0.0435], ["C", "1a", 0.53, 0.7433, 0.4716], ["C", "1a", 0.7329, 0.5868, 0.5688], ["C", "1a", 0.7865, 0.2276, 0.3203], ["C", "1a", 0.8396, 0.8049, 0.8693], ["H", "1a", 0.0501, 0.3634, 0.0671], ["H", "1a", 0.1444, 0.0143, 0.3462], ["H", "1a", 0.1553, 0.1078, 0.7233], ["H", "1a", 0.2098, 0.6799, 0.9598], ["H", "1a", 0.2531, 0.8636, 0.6919], ["H", "1a", 0.3558, 0.2357, 0.135], ["H", "1a", 0.3504, 0.8701, 0.1064], ["H", "1a", 0.3768, 0.0901, 0.9475], ["H", "1a", 0.44, 0.929, 0.7779], ["H", "1a", 0.4362, 0.4569, 0.2805], ["H", "1a", 0.5103, 0.2333, 0.5], ["H", "1a", 0.6526, 0.4444, 0.6391], ["H", "1a", 0.6839, 0.467, 0.1319], ["H", "1a", 0.7531, 0.6758, 0.6397], ["H", "1a", 0.8164, 0.7076, 0.3231], ["H", "1a", 0.8257, 0.0577, 0.5316], ["H", "1a", 0.8667, 0.9321, 0.0949], ["H", "1a", 0.8834, 0.1634, 0.9406], ["O", "1a", 0.0644, 0.5705, 0.3606], ["O", "1a", 0.1763, 0.3576, 0.5753], ["O", "1a", 0.298, 0.8202, 0.5202], ["O", "1a", 0.61, 0.7937, 0.3339], ["O", "1a", 0.7381, 0.6493, 0.9513], ["O", "1a", 0.7532, 0.9446, 0.7562], ["N", "1a", 0.0337, 0.1317, 0.2708], ["N", "1a", 0.2423, 0.9398, 0.7692], ["N", "1a", 0.6188, 0.3842, 0.2345], ["N", "1a", 0.6997, 0.1592, 0.4607]], "relaxed_in": "r²SCAN+rVV10", "starting_structure": "a measured one from the Crystallography Open Database"}, "ground_state": {"method": "r²SCAN+rVV10", "program": "dft", "energy_above_hull_meV_per_atom": 102, "band_gap_eV": 5.03, "magnetic_order": "none"}, "notes_on_the_results": {"notes": ["With 2% less and more volume (steps of 0.02 in ln V), and the shape and atoms relaxed, the pressure changes by +0.38 and −0.33 GPa, which is a bulk modulus of 17.8 GPa. Each 1% of volume changes a by 0.21%, b by 0.83% and c by −0.05%, and the angles too.", "The r²SCAN+rVV10 gap changes by −8 meV when squeezed and by +7 meV when stretched, so dE/d ln V is 0.36 eV and dE/dP is −20.4 meV per GPa.", "The least direct gap changes by 0 meV when squeezed and by 0 meV when stretched, so its dE/d ln V is −0.02 eV and its dE/dP is 0.9 meV per GPa.", "A slope of under 1 eV in the volume is within the method's error, so even its sign is unsure.", "The remaining notes are on the crystal's structure and ground state.", "Its volume ends 5% smaller and its cell's b ends 6% shorter than in the measured structure from which it began. The calculation leaves out thermal and zero-point expansion."]}, "run_times": {"this_property": ["r²SCAN+rVV10 relaxation in a fixed cell, 9 runs (37 atoms, 144 k-points): from 35 s (1 step) to 3.0 min (9 steps) on 16 vCPUs, summing to 13 min.", "r²SCAN+rVV10 single point with band energies, 3 runs (37 atoms): from 18 s (36 k-points, bands at 71 k-points) to 26 s (32 k-points, bands at 72 k-points) on 16 vCPUs (Intel Xeon), summing to 69 s.", "Together these used 3.7 vCPU-hours."]}}